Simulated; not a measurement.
{"formula": "Sr3AlO", "space_group": "Pm-3m", "property": "magnetic moments under pressure", "method": {"name": "r²SCAN+rVV10, from cells of slightly less and more volume with the shape and atoms relaxed, at 0 K", "program": "dft", "known_error": "In our tests of r²SCAN on three strongly magnetic metals, the net moment's fall with pressure was within 12% of the measured one in two of them, but three times too small in YFe₂, and in 29 crystals whose d ln m/d ln V was 1 or more, another meta-GGA found no magnetic order in half, and typically differed by a factor of two in the rest."}, "notes": ["The remaining notes are on the crystal's structure and ground state.", "r²SCAN+rVV10 can give a metal moments that are too large, or that the real one lacks, and can choose the wrong order."], "caution": "The crystal's structure or ground state is in some doubt; see the notes after the results.", "structure": {"cell": {"a": 5.149}, "sites": [["Sr", "3c", 0, 0.5, 0.5], ["Al", "1a", 0, 0, 0], ["O", "1b", 0.5, 0.5, 0.5]], "relaxed_in": "r²SCAN+rVV10", "starting_structure": "a calculated one from the Alexandria database"}, "values": {"log_moment_slope_with_log_volume": 0.43, "hydrostatic_bulk_modulus_GPa": 44.4}, "ground_state": {"method": "r²SCAN+rVV10", "program": "dft", "energy_above_hull_meV_per_atom": 14, "magnetic_order": "antiferromagnetic"}, "notes_on_the_results": {"notes": ["With 2% less and more volume (steps of 0.02 in ln V), and the shape and atoms relaxed, in the same magnetic order, the pressure changes by +0.92 and −0.85 GPa, which is a bulk modulus of 44.4 GPa.", "The integral of the spin density's size, which is 0.17 μB per atom, changes by −0.90% when squeezed and by +0.82% when stretched, so d ln m/d ln V is 0.43.", "The remaining notes are on the crystal's structure and ground state.", "In its magnetic order, a distortion strains the crystal by up to 1.5% and shifts atoms by up to 0.01 Å, which is averaged out in the structure that is given."]}, "run_times": {"this_property": ["r²SCAN+rVV10 relaxation in a fixed cell, 5 runs (20 atoms, 196 k-points, spin-polarised): from 17 s to 43 s (both of those: 2 steps) on 16 vCPUs (AMD EPYC), summing to 2.4 min."]}}